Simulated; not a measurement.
{"formula": "Co2RhAl3", "space_group": "P4/mmm", "property": "magnetic moments under pressure", "method": {"name": "r²SCAN, from cells of slightly less and more volume with the shape and atoms relaxed, at 0 K", "program": "dft", "known_error": "In our tests of r²SCAN on three strongly magnetic metals, the net moment's fall with pressure was within 12% of the measured one in two of them, but three times too small in YFe₂, and in 29 crystals whose d ln m/d ln V was 1 or more, another meta-GGA found no magnetic order in half, and typically differed by a factor of two in the rest."}, "notes": ["The remaining notes are on the crystal's structure and ground state.", "r²SCAN puts the magnetic metals Cr, Fe and Co too low in energy beside many of their compounds, so one that has been made can seem unstable, most of all where that element is among its competing phases.", "r²SCAN can give a metal moments that are too large, or that the real one lacks, and can choose the wrong order."], "structure": {"cell": {"a": 2.901, "c": 8.567}, "sites": [["Co", "2g", 0, 0, 0.3388], ["Rh", "1a", 0, 0, 0], ["Al", "1d", 0.5, 0.5, 0.5], ["Al", "2h", 0.5, 0.5, 0.1791]], "relaxed_in": "r²SCAN", "starting_structure": "a calculated one from the Alexandria database"}, "values": {"log_moment_slope_with_log_volume": 2.93, "hydrostatic_bulk_modulus_GPa": 192}, "ground_state": {"method": "r²SCAN", "program": "dft", "energy_above_hull_meV_per_atom": 8, "magnetic_order": "antiferromagnetic"}, "notes_on_the_results": {"notes": ["With 2% less and more volume (steps of 0.02 in ln V), and the shape and atoms relaxed, in the same magnetic order, the pressure changes by +4.01 and −3.66 GPa, which is a bulk modulus of 192 GPa. Each 1% of volume changes a by 0.35% and c by 0.30%.", "The integral of the spin density's size, which is 0.26 μB per atom, changes by −5.70% when squeezed and by +6.02% when stretched, so d ln m/d ln V is 2.93."]}, "run_times": {"this_property": ["r²SCAN relaxation in a fixed cell, 5 runs (6 atoms, 1,152 k-points, spin-polarised): from 6 s (1 step) to 15 s (3 steps) on 16 vCPUs (Intel Xeon), summing to 58 s."]}}